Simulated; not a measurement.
{"formula": "C9H13NO3S2", "space_group": "Pmn2_1", "property": "electric field gradients and quadrupole couplings", "method": {"name": "r²SCAN+rVV10", "program": "dft", "known_error": "In our tests on 74 crystals, 83 quadrupole couplings of various elements lay typically 10% from the measured ones, and within 25% four times in five, though small ones can be far off."}, "notes": ["The gradients are for atoms at rest. Vzz is the tensor's principal value of largest size. A coupling is the size of eQVzz/h, for the isotope's tabulated quadrupole moment Q (Stone, IAEA, INDC(NDS)-0833, 2021). A site's number counts its element's sites in the structure's order.", "Our tests had no ²H, and no ¹⁴N in a molecule. Where water or a CH₃, NH₃ or NH₄ group turns, a measured coupling is an average, and can be far smaller.", "The remaining notes are on the crystal's structure and ground state.", "In a crystal of molecules, the gap in r²SCAN+rVV10 was typically 35 to 45% narrower than by G₀W₀ in our tests."], "values": {"sites": {"C1": {"Vzz_1e21_V_per_m2": -2.59, "asymmetry": 0.37}, "C2": {"Vzz_1e21_V_per_m2": -3.18, "asymmetry": 0.63}, "C3": {"Vzz_1e21_V_per_m2": 4.59, "asymmetry": 0.06}, "C4": {"Vzz_1e21_V_per_m2": 3.13, "asymmetry": 0.08}, "C5": {"Vzz_1e21_V_per_m2": 2.81, "asymmetry": 0.29}, "C6": {"Vzz_1e21_V_per_m2": 4.45, "asymmetry": 0.11}, "H1": {"Vzz_1e21_V_per_m2": 2.63, "asymmetry": 0.09, "isotope": "2H", "quadrupole_coupling_size_MHz": 0.181, "highest_NQR_line_MHz": 0.14}, "H2": {"Vzz_1e21_V_per_m2": 2.65, "asymmetry": 0.1, "isotope": "2H", "quadrupole_coupling_size_MHz": 0.183, "highest_NQR_line_MHz": 0.142}, "H3": {"Vzz_1e21_V_per_m2": 2.71, "asymmetry": 0.09, "isotope": "2H", "quadrupole_coupling_size_MHz": 0.187, "highest_NQR_line_MHz": 0.145}, "H4": {"Vzz_1e21_V_per_m2": 2.78, "asymmetry": 0.09, "isotope": "2H", "quadrupole_coupling_size_MHz": 0.192, "highest_NQR_line_MHz": 0.149}, "H5": {"Vzz_1e21_V_per_m2": 2.64, "asymmetry": 0.08, "isotope": "2H", "quadrupole_coupling_size_MHz": 0.183, "highest_NQR_line_MHz": 0.141}, "H6": {"Vzz_1e21_V_per_m2": 2.81, "asymmetry": 0.09, "isotope": "2H", "quadrupole_coupling_size_MHz": 0.194, "highest_NQR_line_MHz": 0.15}, "H7": {"Vzz_1e21_V_per_m2": 2.89, "asymmetry": 0.05, "isotope": "2H", "quadrupole_coupling_size_MHz": 0.199, "highest_NQR_line_MHz": 0.152}, "O1": {"Vzz_1e21_V_per_m2": 12.7, "asymmetry": 0.31, "isotope": "17O", "quadrupole_coupling_size_MHz": 7.83, "highest_NQR_line_MHz": 2.31}, "O2": {"Vzz_1e21_V_per_m2": 12.5, "asymmetry": 0.33, "isotope": "17O", "quadrupole_coupling_size_MHz": 7.71, "highest_NQR_line_MHz": 2.26}, "N": {"Vzz_1e21_V_per_m2": 0.96, "asymmetry": 0.29, "Vzz_axis": "towards a neighbouring C", "isotope": "14N", "quadrupole_coupling_size_MHz": 0.474, "highest_NQR_line_MHz": 0.391}, "S1": {"Vzz_1e21_V_per_m2": 2.92, "asymmetry": 0.19, "isotope": "33S", "quadrupole_coupling_size_MHz": 4.9, "highest_NQR_line_MHz": 2.46}, "S2": {"Vzz_1e21_V_per_m2": -27.0, "asymmetry": 0.49, "isotope": "33S", "quadrupole_coupling_size_MHz": 45.4, "highest_NQR_line_MHz": 23.6}}}, "structure": {"cell": {"a": 8.968, "b": 5.531, "c": 10.349}, "sites": [["C", "2a", 0, 0.0573, 0], ["C", "2a", 0, 0.3438, 0.2202], ["C", "2a", 0, 0.7562, 0.3026], ["C", "4b", 0.134, 0.1328, 0.0547], ["C", "4b", 0.1349, 0.2769, 0.1646], ["C", "4b", 0.1347, 0.4453, 0.4222], ["H", "2a", 0, 0.8601, 0.392], ["H", "4b", 0.1006, 0.7909, 0.247], ["H", "4b", 0.1185, 0.5432, 0.5121], ["H", "4b", 0.1405, 0.2525, 0.4415], ["H", "4b", 0.2341, 0.5095, 0.3731], ["H", "4b", 0.2408, 0.33, 0.2058], ["H", "4b", 0.2394, 0.0749, 0.0144], ["O", "2a", 0, 0.9449, 0.602], ["O", "4b", 0.136, 0.2518, 0.7255], ["N", "2a", 0, 0.4936, 0.3401], ["S", "2a", 0, 0.1103, 0.7125], ["S", "2a", 0, 0.8545, 0.8677]], "relaxed_in": "r²SCAN+rVV10", "starting_structure": "a measured one from the Crystallography Open Database"}, "ground_state": {"method": "r²SCAN+rVV10", "program": "dft", "energy_above_hull_meV_per_atom": 193, "magnetic_order": "none"}, "notes_on_the_results": {"notes": ["By Löwdin's projections, N's p orbital along the axis of Vzz holds 1.21 electrons, and the two across it 1.24 each on average. These counts move charge from anions to cations, so they compare only between sites with like neighbours, and to about 0.03 electron. In our tests an imbalance of under 0.2 electron followed the gradient poorly."]}, "run_times": {"this_property": ["r²SCAN+rVV10 single point with electric field gradients (56 atoms, 90 k-points): 27 s on 16 vCPUs (Intel Xeon).", "r²SCAN+rVV10 single point (56 atoms, 90 k-points): 52 s on 16 vCPUs (Intel Xeon).", "Together these used 21 vCPU-minutes."]}}